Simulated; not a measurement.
{"material": "amorphous SiO₂/largely crystalline HfO₂ with an oxide layer of 50% B and 50% Sc", "family": "dipole layers between amorphous silica and largely crystalline hafnia", "design": {"dopant": "B", "codopant": "Sc", "share": 50}, "added_cations_1e14_per_cm2": {"B": 3.63, "Sc": 3.63}, "method": "Learned potentials made this structure. NEP89 quenched the two films, and PET-MAD relaxed them, and then, with every mass set to 25 u, melted the middle of the stack at 5000 K, held it at 3200 K for 4.5 ps, cooled it to 1400 K in 9 ps and then to 100 K, and relaxed it. r²SCAN at 500 eV (PAW, Γ point, dipole correction) then relaxed it for up to 12 steps, towards 0.12 eV/Å. Atoms tagged 0 stayed where the potentials put them, and those tagged 2 moved as one body. The undoped stacks' and crystalline oxides' values were calculated beforehand in the DFT code, with the same PAW files. A threshold shift is the vacuum step of a blank, which is the same stack with a layer of HfO₂, less this stack's.", "check_against_measurements": "This method missed its check: for six elements, differences between mean shifts were 0.32 V off, where 0.25 was allowed and predicting no change gives 0.44. That supports a large change's direction, and not its size. The other quantities are unchecked. No measured shift was compared for B. Measured with Sc alone, in other stacks: −0.05 V for a whole film of its oxide, with fixed charge taken out (Adachi et al., ECS Transactions 11(4), 157, 2007).", "limits": "There is no silicon channel, gate metal or fixed charge, and the layer was put at the interface by hand. The potentials have no explicit long-range electrostatics. PET-MAD's energies favour large dipoles more than r²SCAN's do, so it probably exaggerates differences between layers. The slab's free faces can set its gap. The melt's height is fixed by an assumed volume for each oxide, which the added thickness mostly repeats.", "note": "This is one small glass. Its step scatters from glass to glass by 0.6 to 1.2 V, depending on the layer, so only the mean of many is a prediction. A state's shares are as the DFT code divides it among the atoms, and another division would give other shares.", "zero_of_the_shifts": "The blank only adds HfO₂ to HfO₂, which should shift nothing, yet its vacuum step lies 0.26 ± 0.05 V from that of the stack with no layer, for an unknown cause. So the zero of these shifts is unsure by about that much, and those from the blank were mostly more negative than the measured ones. This layer's mean shift is negative from the blank and positive from the stack with no layer, so the calculation doesn't show which way it moves a threshold.", "threshold_shift_of_all_cells_V": {"mean": -0.208, "standard_error": 0.075, "cells": 126, "mean_from_the_stack_with_no_layer": 0.061}, "r2SCAN": {"vacuum_step_hafnia_less_silica_eV": -0.762, "slab_gap_eV": 4.442, "highest_filled_state_shares": {"O": 0.95, "Si": 0.0, "Hf": 0.04, "Sc": 0.0, "B": 0.0}, "lowest_empty_state_shares": {"O": 0.48, "Si": 0.0, "Hf": 0.48, "Sc": 0.03, "B": 0.0}, "threshold_shift_V": -1.161, "largest_force_left_eV_per_angstrom": 0.119, "dopants": {"B": {"effective_coordination_number": 2.53, "oxygen_bond_angstrom": 1.33, "share_of_its_oxygens_on_Si": 0.4, "share_of_its_oxygens_on_Hf": 0.3}, "Sc": {"effective_coordination_number": 5.4, "oxygen_bond_angstrom": 2.089, "share_of_its_oxygens_on_Si": 0.18, "share_of_its_oxygens_on_Hf": 0.73}}, "Si_O_Si_bridges": 44, "oxygens_on_one_Si": 8, "O_O_bonds": 0}, "structure_from_the_learned_potentials": {"cell_angstrom": [10.5, 10.5, 29.0], "elements": "O O O O O Si O Si O O O O Si O Si O Si O Si O O O O Si O Si Si Si O Si O O O Si O Si Si O Si Si O O Si O O Si O Si O O O O O O O Si Si O O O O Si O O O O O O Si O O Si O O O O Hf O Hf Hf Hf Hf O O O O O O O Hf O O O O O O Hf O Hf Hf O O O O O O Hf O O O O Hf O Hf O O O Hf O Hf O O O O Hf O O O O O Hf Hf Hf O O Hf Hf O O Hf O Hf Hf Hf Sc O O O O Sc B O O Sc B O B O O O O B O Sc", "tags": "11101000101010011001111111101001000111111101001000110011101000000100001011211122222121222121112122121111212211212121222222112212221211111211211211111111111111111111", "positions_angstrom": [[4.328, 2.003, 10.282], [2.38, 7.863, 10.199], [6.584, 5.493, 12.204], [7.817, 4.798, 8.179], [0.201, 4.324, 12.226], [1.522, 1.25, 6.428], [5.402, 3.393, 7.922], [4.64, 0.647, 6.559], [4.023, 1.07, 12.667], [2.52, 8.545, 5.608], [4.284, 4.727, 9.949], [1.077, 5.396, 6.908], [4.418, 0.521, 9.637], [9.558, 6.74, 8.14], [8.636, 4.002, 7.022], [9.746, 0.863, 9.711], [3.203, 4.952, 11.135], [3.071, 0.876, 6.314], [10.462, 2.067, 8.781], [6.37, 10.465, 13.186], [1.97, 9.104, 12.621], [7.707, 6.689, 10.13], [4.289, 8.981, 13.07], [10.338, 5.753, 12.891], [0.546, 0.499, 12.214], [1.301, 8.11, 11.381], [4.977, 10.276, 12.397], [1.106, 8.886, 6.325], [8.95, 6.398, 12.484], [4.436, 5.568, 5.927], [0.708, 10.421, 5.865], [0.652, 2.878, 9.989], [4.964, 9.688, 5.925], [10.241, 6.297, 6.72], [1.336, 2.779, 5.822], [7.697, 9.529, 12.988], [6.32, 4.325, 13.322], [8.596, 10.261, 11.851], [4.306, 2.46, 11.858], [9.98, 10.471, 11.064], [5.305, 4.95, 14.437], [9.658, 4.994, 10.005], [2.011, 4.146, 6.454], [0.086, 8.968, 10.753], [1.316, 8.785, 7.952], [4.153, 4.334, 8.406], [3.112, 3.538, 11.989], [5.995, 3.208, 6.397], [0.04, 7.7, 5.942], [4.352, 5.691, 7.547], [1.803, 5.165, 10.343], [7.135, 8.143, 12.325], [7.597, 3.036, 6.292], [9.241, 5.176, 6.053], [2.996, 10.251, 9.455], [0.463, 4.319, 10.628], [7.551, 6.686, 11.762], [9.753, 3.099, 7.763], [3.574, 6.069, 12.194], [5.626, 4.54, 5.532], [3.855, 8.33, 7.847], [4.02, 8.399, 6.217], [4.667, 7.1, 5.481], [5.421, 1.825, 5.793], [1.115, 1.322, 7.973], [5.221, 10.147, 10.777], [2.792, 3.655, 7.808], [5.012, 0.698, 8.143], [2.661, 8.774, 8.869], [3.067, 4.83, 5.413], [5.665, 3.111, 12.424], [8.626, 5.834, 9.108], [0.894, 6.851, 12.28], [5.805, 3.238, 19.599], [2.245, 2.069, 23.586], [2.446, 4.394, 15.006], [4.075, 9.739, 19.526], [5.632, 8.5, 19.158], [7.495, 8.466, 23.159], [2.243, 5.88, 22.064], [0.494, 8.467, 23.162], [0.495, 3.216, 23.161], [7.495, 6.993, 21.771], [6.407, 5.053, 17.404], [0.494, 9.718, 21.577], [9.304, 0.261, 19.84], [0.495, 1.745, 21.772], [5.746, 7.321, 23.585], [0.495, 4.468, 21.579], [5.789, 7.031, 17.692], [9.242, 9.76, 23.532], [6.071, 8.499, 16.414], [3.913, 6.149, 17.72], [0.611, 0.267, 17.801], [9.244, 2.069, 23.585], [3.922, 0.458, 17.944], [3.995, 8.466, 23.162], [7.494, 1.744, 21.771], [5.617, 1.717, 18.212], [5.744, 5.88, 22.063], [7.254, 0.269, 18.228], [3.987, 2.996, 17.84], [5.623, 5.744, 19.912], [7.936, 3.02, 18.072], [2.244, 7.32, 23.587], [7.58, 6.97, 18.645], [5.744, 0.631, 22.061], [9.244, 7.319, 23.587], [5.533, 0.568, 19.998], [2.466, 8.427, 19.532], [3.992, 4.466, 21.58], [0.621, 9.516, 19.421], [7.494, 9.717, 21.575], [9.239, 1.416, 18.113], [3.992, 9.716, 21.578], [1.846, 2.288, 16.226], [2.242, 9.761, 23.535], [2.244, 0.631, 22.062], [0.495, 6.994, 21.772], [9.244, 0.631, 22.06], [5.744, 2.07, 23.586], [5.744, 4.512, 23.538], [9.222, 5.3, 19.757], [9.56, 8.167, 19.698], [7.494, 3.216, 23.162], [3.995, 1.744, 21.772], [0.741, 8.253, 17.708], [3.994, 6.992, 21.775], [7.492, 4.467, 21.578], [2.241, 4.511, 23.538], [7.306, 4.677, 19.31], [9.245, 5.88, 22.062], [7.742, 9.113, 19.395], [0.647, 5.666, 17.94], [9.055, 0.754, 16.251], [2.215, 1.808, 18.266], [4.07, 4.356, 19.386], [9.244, 4.509, 23.535], [2.195, 0.447, 19.921], [7.229, 10.194, 16.159], [5.745, 9.762, 23.535], [2.178, 6.87, 18.302], [9.499, 6.966, 17.885], [3.994, 3.215, 23.163], [0.602, 4.348, 19.524], [8.304, 9.454, 14.483], [7.572, 3.808, 14.183], [10.36, 5.476, 14.462], [6.312, 1.553, 16.28], [3.589, 5.803, 14.123], [3.093, 8.53, 13.494], [0.227, 2.689, 18.5], [8.886, 5.377, 16.381], [7.381, 3.835, 16.133], [9.686, 6.069, 15.491], [2.379, 3.209, 19.696], [1.054, 10.191, 13.198], [2.334, 5.71, 19.922], [0.858, 10.116, 14.483], [2.88, 7.666, 14.457], [9.898, 7.371, 15.815], [2.168, 3.33, 15.605], [8.659, 8.96, 17.421], [10.279, 9.531, 16.087]]}, "structure_after_r2SCAN": {"cell_angstrom": [10.5, 10.5, 29.0], "elements": "O O O O O Si O Si O O O O Si O Si O Si O Si O O O O Si O Si Si Si O Si O O O Si O Si Si O Si Si O O Si O O Si O Si O O O O O O O Si Si O O O O Si O O O O O O Si O O Si O O O O Hf O Hf Hf Hf Hf O O O O O O O Hf O O O O O O Hf O Hf Hf O O O O O O Hf O O O O Hf O Hf O O O Hf O Hf O O O O Hf O O O O O Hf Hf Hf O O Hf Hf O O Hf O Hf Hf Hf Sc O O O O Sc B O O Sc B O B O O O O B O Sc", "tags": "11101000101010011001111111101001000111111101001000110011101000000100001011211122222121222121112122121111212211212121222222112212221211111211211211111111111111111111", "positions_angstrom": [[4.17, 2.056, 10.197], [2.314, 7.885, 10.188], [6.385, 5.649, 11.957], [7.817, 4.798, 8.179], [0.16, 4.378, 12.235], [1.522, 1.25, 6.428], [5.402, 3.393, 7.922], [4.64, 0.647, 6.559], [3.935, 1.184, 12.625], [2.52, 8.545, 5.608], [4.218, 4.774, 9.943], [1.077, 5.396, 6.908], [4.368, 0.568, 9.608], [9.558, 6.74, 8.14], [8.636, 4.002, 7.022], [9.623, 0.882, 9.55], [3.123, 5.025, 11.122], [3.071, 0.876, 6.314], [10.462, 2.067, 8.781], [6.261, 10.545, 13.182], [1.815, 9.231, 12.482], [7.704, 6.789, 10.027], [4.125, 9.093, 12.966], [10.231, 5.818, 12.834], [0.37, 0.599, 12.001], [1.168, 8.171, 11.294], [4.864, 10.382, 12.366], [1.106, 8.886, 6.325], [8.817, 6.412, 12.398], [4.436, 5.568, 5.927], [0.708, 10.421, 5.865], [0.612, 2.863, 10.02], [4.964, 9.688, 5.925], [10.241, 6.297, 6.72], [1.336, 2.779, 5.822], [7.602, 9.643, 12.806], [6.267, 4.436, 13.039], [8.384, 10.345, 11.58], [4.183, 2.543, 11.76], [9.825, 10.499, 10.894], [5.361, 5.007, 14.295], [9.599, 4.971, 10.028], [2.011, 4.146, 6.454], [-0.056, 8.994, 10.637], [1.316, 8.785, 7.952], [4.153, 4.334, 8.406], [2.984, 3.594, 11.929], [5.995, 3.208, 6.397], [0.04, 7.7, 5.942], [4.352, 5.691, 7.547], [1.726, 5.208, 10.312], [7.036, 8.232, 12.228], [7.597, 3.036, 6.292], [9.241, 5.176, 6.053], [2.977, 10.251, 9.45], [0.422, 4.319, 10.643], [7.464, 6.784, 11.639], [9.753, 3.099, 7.763], [3.514, 6.13, 12.194], [5.626, 4.54, 5.532], [3.855, 8.33, 7.847], [4.02, 8.399, 6.217], [4.667, 7.1, 5.481], [5.421, 1.825, 5.793], [1.115, 1.322, 7.973], [5.206, 10.268, 10.771], [2.792, 3.655, 7.808], [5.012, 0.698, 8.143], [2.661, 8.774, 8.869], [3.067, 4.83, 5.413], [5.57, 3.208, 12.216], [8.626, 5.834, 9.108], [0.755, 6.93, 12.191], [5.523, 3.79, 19.141], [2.0, 2.663, 23.064], [2.335, 4.754, 14.596], [3.829, 10.296, 19.013], [5.378, 9.058, 18.672], [7.249, 9.061, 22.636], [1.998, 6.474, 21.541], [0.249, 9.062, 22.639], [0.249, 3.81, 22.639], [7.249, 7.588, 21.248], [6.084, 5.559, 16.98], [0.248, 10.312, 21.054], [9.035, 0.828, 19.329], [0.25, 2.339, 21.249], [5.5, 7.916, 23.063], [0.25, 5.062, 21.056], [5.534, 7.56, 17.254], [8.997, 10.355, 23.01], [5.871, 8.982, 15.93], [3.653, 6.711, 17.042], [0.348, 0.78, 17.336], [8.998, 2.663, 23.062], [3.691, 1.003, 17.432], [3.75, 9.06, 22.64], [7.248, 2.338, 21.248], [5.387, 2.278, 17.736], [5.498, 6.474, 21.541], [6.972, 0.773, 17.689], [3.728, 3.54, 17.323], [5.336, 6.319, 19.383], [7.612, 3.491, 17.646], [1.998, 7.914, 23.065], [7.31, 7.49, 18.212], [5.498, 1.225, 21.538], [8.999, 7.914, 23.064], [5.299, 1.131, 19.481], [2.245, 8.983, 18.959], [3.747, 5.06, 21.058], [0.371, 10.044, 18.939], [7.248, 10.311, 21.053], [9.004, 1.939, 17.595], [3.747, 10.31, 21.055], [1.622, 2.613, 15.681], [1.996, 10.356, 23.013], [1.998, 1.225, 21.539], [0.249, 7.588, 21.25], [8.999, 1.226, 21.538], [5.499, 2.665, 23.063], [5.498, 5.106, 23.015], [8.99, 5.852, 19.218], [9.299, 8.713, 19.27], [7.249, 3.81, 22.639], [3.749, 2.338, 21.25], [0.444, 8.754, 17.26], [3.748, 7.587, 21.252], [7.246, 5.061, 21.056], [1.996, 5.105, 23.016], [7.044, 5.214, 18.808], [8.999, 6.475, 21.54], [7.482, 9.651, 18.917], [0.432, 6.179, 17.441], [8.796, 1.229, 15.758], [1.966, 2.324, 17.765], [3.816, 4.894, 18.877], [8.998, 5.104, 23.012], [1.955, 1.0, 19.409], [6.984, 10.719, 15.675], [5.499, 10.356, 23.012], [1.944, 7.411, 17.736], [9.234, 7.443, 17.515], [3.749, 3.81, 22.64], [0.375, 4.876, 19.001], [8.33, 9.723, 14.218], [7.603, 4.014, 13.792], [10.235, 5.642, 14.411], [6.077, 2.124, 15.784], [3.681, 6.101, 14.131], [2.899, 8.705, 13.393], [-0.017, 3.24, 17.928], [8.541, 5.807, 16.105], [7.025, 4.267, 15.689], [9.456, 6.385, 15.257], [2.124, 3.745, 19.186], [0.951, 10.381, 13.005], [2.124, 6.284, 19.376], [0.864, 10.438, 14.29], [2.683, 7.869, 14.372], [9.65, 7.716, 15.424], [1.98, 3.671, 15.119], [8.406, 9.461, 17.003], [9.997, 9.924, 15.686]]}, "run_times": ["melt and quench of 2 cells with the learned potential PET-MAD, 64 runs (164 atoms): 2,344 to 6,112 s each on 4 vCPUs (AMD EPYC, Intel Xeon).", "r²SCAN relaxation, 128 runs (164 atoms): 100 to 1,274 s each on 16 vCPUs (AMD EPYC, Intel Xeon).", "HSE06 single point, 4 runs (164 atoms): 484 to 896 s each on 16 vCPUs (AMD EPYC, Intel Xeon)."]}